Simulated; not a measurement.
{"formula": "Ti4MoC4N", "space_group": "R-3m", "property": "electric field gradients and quadrupole couplings", "method": {"name": "r²SCAN", "program": "dft", "known_error": "In our tests on 74 crystals, 83 quadrupole couplings of various elements lay typically 10% from the measured ones, and within 25% four times in five, though small ones can be far off."}, "notes": ["The gradients are for atoms at rest. Vzz is the tensor's principal value of largest size. A coupling is the size of eQVzz/h, for the isotope's tabulated quadrupole moment Q (Stone, IAEA, INDC(NDS)-0833, 2021). A site's number counts its element's sites in the structure's order."], "caution": "Some of these results are doubtful; see the notes after them.", "values": {"sites": {"Ti1": {"Vzz_1e21_V_per_m2": 0.11, "asymmetry": 0.0, "isotope": "49Ti", "quadrupole_coupling_size_MHz": 0.648, "highest_NQR_line_MHz": 0.139}, "Ti2": {"Vzz_1e21_V_per_m2": 0.97, "asymmetry": 0.0, "isotope": "49Ti", "quadrupole_coupling_size_MHz": 5.79, "highest_NQR_line_MHz": 1.24}, "Mo": {"Vzz_1e21_V_per_m2": -4.48, "asymmetry": 0.0, "isotope": "95Mo", "quadrupole_coupling_size_MHz": 2.38, "highest_NQR_line_MHz": 0.715}, "C1": {"Vzz_1e21_V_per_m2": 0.03}, "C2": {"Vzz_1e21_V_per_m2": -0.2, "asymmetry": 0.0}, "N": {"Vzz_1e21_V_per_m2": -0.35, "asymmetry": 0.0, "Vzz_axis": "along c", "isotope": "14N", "quadrupole_coupling_size_MHz": 0.174, "highest_NQR_line_MHz": 0.131}}}, "structure": {"cell": {"a": 3.044, "c": 37.429}, "sites": [["Ti", "6c", 0, 0, 0.1999], ["Ti", "6c", 0, 0, 0.4005], ["Mo", "3a", 0, 0, 0], ["C", "6c", 0, 0, 0.1009], ["C", "6c", 0, 0, 0.2995], ["N", "3b", 0, 0, 0.5]], "relaxed_in": "r²SCAN", "starting_structure": "a calculated one, made by putting other elements into a structure from the Materials Project or the Crystallography Open Database and relaxing it with the learned potential PET-OMat"}, "ground_state": {"method": "r²SCAN", "program": "dft", "energy_above_hull_meV_per_atom": 57, "magnetic_order": "none"}, "notes_on_the_results": {"notes": ["By Löwdin's projections, N's p orbital along the axis of Vzz holds 1.43 electrons, and the two across it 1.43 each on average. These counts move charge from anions to cations, so they compare only between sites with like neighbours, and to about 0.03 electron. In our tests an imbalance of under 0.2 electron followed the gradient poorly.", "At Ti1, Ti2, Mo, C1 and C2, a coarser mesh of k-points may change the gradient by up to a quarter, or by 0.04 × 10²¹ V/m² where it is small.", "At C1 the asymmetry comes out as 0.00. Only Vzz is given as a value, and it shows only that the gradient is near zero, since in a metal so small a one may be mostly the k-mesh's noise."]}, "run_times": {"this_property": ["r²SCAN single point with electric field gradients, 2 runs (10 atoms): 11 s (1,936 k-points) and 19 s (5,292 k-points) on 16 vCPUs (AMD EPYC).", "r²SCAN single point (10 atoms, 1,024 k-points): 14 s on 4 vCPUs (AMD EPYC).", "Together these used 8.9 vCPU-minutes."]}}